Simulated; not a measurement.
{"formula": "YbPO4", "space_group": "I4_1/a", "property": "effective masses", "method": {"name": "r²SCAN without spin–orbit coupling or phonons, as the bare bands' conductivity masses, averaged over each edge's carriers at 300 K", "program": "The DFT code and BoltzTraP2 26.3.1"}, "notes": ["A carrier's mass is the harmonic mean over directions.", "The distance to the next band is the least at one k-point, among the states within 0.1 eV of the edge.", "A density-of-states mass is that of one band with both spins which would hold as many carriers.", "The moments are held in their order, which a real crystal may have lost at 300 K. Another order, even of nearly the same energy, can halve or double a heavy mass.", "Values are capped at 50 mₑ. A heavier mass is only rough, and the interpolation's noise can make it far too light.", "Coordinates of k are in the reciprocal axes of the conventional cell.", "The remaining notes are on the crystal's structure and ground state.", "A real form can lie above another if it is made at high pressure or temperature. DFT can also misrank two forms, as r²SCAN puts rutile above anatase, and hcp Co above bcc.", "r²SCAN binds trivalent Yb too weakly, by about 0.6 eV for each Yb atom beyond its usual error, and divalent YbCl₂ by 0.4, in our tests against measurement. It also puts Yb's filled 4f levels too high, which narrows the gap of a compound of divalent Yb or closes it.", "Beside the open 4f shell of trivalent Ce, Eu or Yb, the gap in r²SCAN usually opens at the 4f levels, and was 4 to 8 times too narrow in our tests on five oxides.", "With spin–orbit coupling a gap in r²SCAN is usually too narrow, so it needn't be nearer the real one than the gap without.", "r²SCAN can choose the wrong magnetic order, or give one to a crystal that really has none."], "caution": "Some of these results are doubtful; see the notes after them.", "structure": {"origin_choice": 2, "cell": {"a": 4.781, "c": 11.015}, "sites": [["Yb", "4a", 0, 0.25, 0.125], ["P", "4b", 0, 0.25, 0.625], ["O", "16f", 0.1278, 0.0076, 0.6998]], "relaxed_in": "r²SCAN", "starting_structure": "a calculated one from the Materials Project"}, "values": {"electron_mass_mₑ": 50, "electron_masses_by_direction_mₑ": {"in the ab plane": 47, "along c": "over 50"}, "electron_density_of_states_mass_mₑ": 31, "effective_density_of_conduction_states_at_300_K_per_cm3": 4.3e+21, "conduction_bottom_at": "Γ", "distance_to_the_next_conduction_band_of_its_spin_eV": 0.0, "distance_to_the_conduction_bottom_of_the_other_spin_eV": "over 5", "hole_mass_mₑ": 4.7, "hole_masses_by_direction_mₑ": {"in the ab plane": 4.0, "along c": 7.3}, "hole_density_of_states_mass_mₑ": 6.9, "effective_density_of_valence_states_at_300_K_per_cm3": 4.6e+20, "valence_top_at": "near k = (0.05, 0.31, 0)", "distance_to_the_next_valence_band_of_its_spin_eV": 0.0, "distance_to_the_valence_top_of_the_other_spin_eV": 0.1}, "ground_state": {"method": "r²SCAN", "program": "dft", "energy_above_hull_meV_per_atom": 66, "magnetic_order": "ferromagnetic", "kind_of_order_is_decided_in_this_method": false}, "notes_on_the_results": {"notes": ["Spin–orbit coupling, which is left out, takes much of r²SCAN's gap, so the real masses may be far from these, and even several times lighter.", "Electrons, whose edge lies at Γ: 47.0 mₑ in the ab plane and 57 along c, with a harmonic mean of 49.8. Their density-of-states mass, that of one band with both spins which would hold as many carriers as all their valleys do, is 30.9 mₑ. At the edge's own wavevector, the next band of its spin lies 0.02 eV higher. Among the states within 0.1 eV of the edge, that vertical distance falls to zero. The other spin's edge lies about 5.95 eV higher.", "HSE06 leaves no gap, so the real crystal may be a semimetal without these band edges.", "The remaining notes are on the crystal's structure and ground state.", "The crystal lies 66 meV per atom above another structure of this formula, a measured one (COD 9001660) in space group I4_1/amd.", "The magnetic order is undecided, since the lowest states are too close to rank with confidence.", "The gap depends on the order: in r²SCAN and on the same k-points, another state, with opposed spins and no net moment, has a gap that is 0.06 eV wider."], "on_the_method": {"known_error": "We have no test on magnets or on bands as narrow as its electrons' and holes', whose masses depend strongly on the functional, and whose real carriers often hop as small polarons."}}, "run_times": {"this_property": ["r²SCAN single point with band energies, 5 runs (12 atoms, 288 k-points, spin-polarised): from 13 s (bands at 67 k-points) to 28 s (bands at 320 k-points) on 16 vCPUs (AMD EPYC), summing to 1.7 min.", "r²SCAN single point with band energies (12 atoms, 288 k-points, bands at 1 k-point, spin-polarised): 23 s on 4 vCPUs (AMD EPYC).", "BoltzTraP2, band interpolation and Boltzmann transport (12 atoms, 12 bands, 471 irreducible k-points): 16 s on 4 vCPUs (AMD EPYC).", "Together these used 30 vCPU-minutes."]}}